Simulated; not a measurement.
{"formula": "Pb2V2O5(SeO3)2", "space_group": "P-1", "property": "the gap in a hybrid made for molecules, with unscreened exchange at long range", "method": {"name": "a long-range corrected hybrid, starting from the crystal as relaxed in r²SCAN", "program": "dft", "settings": {"hybrid": "LC-wPBE"}, "run_in": "LC-ωPBE", "as_run": ["The DFT code calculated the crystal as relaxed in r²SCAN, with no atom moved, in LC-ωPBE, which has no exact exchange at short range and 100% at long range, on PBE."], "in_general": "CAM-B3LYP (Yanai et al., 2004) and LC-ωPBE (Vydrov and Scuseria, 2006) lack a crystal's screening. Spin–orbit coupling and zero-point motion are left out. Allowing for those, in our tests CAM-B3LYP's gaps were 1 to 3 eV too wide in semiconductors and main-group oxides, and LC-ωPBE's 4 to 5, reaching 5 and 7 with partly filled d shells. CAM-B3LYP was within about 1 eV in alkali halides and alkaline-earth fluorides. The DFT code gives the levels and the moments. Our own scripts find the band edges, taking levels between the k-mesh's points from a like hybrid of shorter range.", "caveats": ["Spin–orbit coupling, which is left out, may narrow this gap. In our tests on 186 insulators with lead, pooled over methods from PBE and r²SCAN to hybrids and G₀W₀, it took 0.3 eV off the gap in the median, and up to 1.4."]}, "notes": ["The DFT code calculated the crystal as relaxed in r²SCAN, with no atom moved, in LC-ωPBE, which has no exact exchange at short range and 100% at long range, on PBE."], "values": {"band_gap_by_LC-ωPBE_in_eV": 8.88}, "structure": {"cell": {"a": 6.864, "b": 7.191, "c": 9.865, "alpha": 96.62, "beta": 93.55, "gamma": 95.54}, "sites": [["Pb", "2i", 0.1308, 0.4494, 0.2516], ["Pb", "2i", 0.1761, 0.1435, 0.8937], ["V", "2i", 0.333, 0.9433, 0.2474], ["V", "2i", 0.3403, 0.8387, 0.5507], ["Se", "2i", 0.3347, 0.661, 0.9525], ["Se", "2i", 0.3407, 0.4032, 0.5993], ["O", "2i", 0.119, 0.75, 0.9224], ["O", "2i", 0.1204, 0.7327, 0.532], ["O", "2i", 0.1345, 0.7827, 0.2253], ["O", "2i", 0.23, 0.3945, 0.7458], ["O", "2i", 0.2575, 0.1216, 0.1764], ["O", "2i", 0.2659, 0.471, 0.0364], ["O", "2i", 0.3328, 0.0226, 0.4328], ["O", "2i", 0.3666, 0.9745, 0.7078], ["O", "2i", 0.4472, 0.7008, 0.3709], ["O", "2i", 0.4512, 0.819, 0.0893], ["O", "2i", 0.4609, 0.6306, 0.6261]], "relaxed_in": "r²SCAN", "starting_structure": "a measured one from the Crystallography Open Database"}, "notes_on_the_results": {"notes": ["Band gap (LC-ωPBE): 8.88 eV, indirect, from a point near k = (0.34, 0.11, −0.43) to a point near k = (−0.44, 0.37, 0.36). The least direct gap is 8.94 eV, at a point near k = (0.45, 0.34, −0.57). Spin–orbit coupling, which is left out, may narrow this gap. In our tests on 186 insulators with lead, pooled over methods from PBE and r²SCAN to hybrids and G₀W₀, it took 0.3 eV off the gap in the median, and up to 1.4. r²SCAN's own gap is 2.65 eV, and its least direct gap is 2.70 eV. Here k is in the reciprocal axes of the conventional cell."]}, "run_times": {"this_calculation": ["LC-ωPBE single point (34 atoms, 24 k-points): 7.5 min on 32 vCPUs (AMD EPYC).", "The DFT code, double-range-separated hybrid single point with band energies (34 atoms, 24 k-points, bands at 7 k-points): 6.6 min on 32 vCPUs (Intel Xeon).", "Together these used 7.5 vCPU-hours."]}}